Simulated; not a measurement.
{"series": "XPS lines: the O vacancy in a stack of Al₂O₃ on GaN(0001), by its depth at interface 1, the Ga face, (0001), of GaN under Al₂O₃", "what_changes": "its depth. The atom with the hole differs too, as each member says", "about": "These values are gathered from the members' own records, and the series may have further members that aren't given here. A pair of members is compared in the methods that have both. The methods disagree on it if two put it in opposite orders, each by more than any stated margin, and it's otherwise too close to tell if one is within that margin. Signs are counted likewise. A percentage is null where the mean size is within the margin. Agreement between methods doesn't show that they're right.", "quantities": [{"quantity": "the change that the defect makes in an atom's Al 2p binding energy, in eV, with the defect in charge 0", "methods_and_checks": ["XPS binding energies by ΔSCF in VASP 6.6.1, with plane waves to 420 eV and PAW potentials, in the screened hybrid HSE06, the meta-GGA r²SCAN and the GGA PBEsol, each self-consistent. A binding energy is the total energy with one core electron taken from one atom, less the ground state's, with the atoms held. The valence electrons relax about the hole. The hole is spherical and has no spin, and the other core electrons are frozen, so there are no multiplets, spin–orbit splittings, satellites or widths. The structures were relaxed beforehand in our DFT code's HSE06. The runs have the one k-point (¼, ¼, ¼). The electron leaves the cell, and the hole's periodic images are removed by this study's own solution of Komsa and Pasquarello's model, with the layers' calculated optical permittivities. That leaves a lone hole at its nearest interface, with the thick layer on each side going on for ever, and with any layer of under 8.5 Å between them as it is. No layer has free carriers. The defect has the lowest form that a search found near its site, from starts that were built by rule or proposed by learned potentials. It's named as it was built, and its bonds show what it became. Only a few of the added and near atoms have a hole. Most near ones were picked for a bond to an added atom or for the largest change of their potential in our DFT code, so they aren't typical. Each charge has the spin that a search for lower electronic states found in our DFT code, and keeps it with the hole. Of the charges that stayed at the defect, those given are up to three that HSE06 has lowest as the Fermi level crosses the gap of GaN, with the one at its top, and the neutral one of a bare O vacancy. None under −4 was tried, and those over +4 only for some impurities and added protons. The defect's own images are removed by that model too, with static permittivities, and its cell is lined up with the clean stack at the far atoms. Each binding energy is calculated as a difference from the same line in a gas, and put on an absolute scale by the measured Al 2p at 79.33 eV in Al(C₅H₇O₂)₃ (as given in Schaaf, Lawrence Berkeley Laboratory preprint LBL-4176, 1975, on an old scale that is probably about 0.2 eV low). A shift uses no measured value. The valence edge of GaN is its bulk's, at the layer's middle in the clean stack, in each functional's own bands, and a crystal's includes spin–orbit coupling. Its distance from this cell's last filled level is our DFT code's, with r²SCAN's for PBEsol. A measurement from the Fermi level is higher by that level's height over the edge. Against measurements, this study's HSE06 values (r²SCAN's at metals) were off on average by 0.32 eV (28.4%) in 55 shifts of atoms at interfaces or defects (with the right sign in 50 of the 51 of 0.3 eV or more), 0.33 eV (12.1%) in 16 shifts between layers (with the right sign in 16 of the 16 of 0.3 eV or more) and 0.42 eV (42% of a typical shift of 1 eV) in 38 lines counted from another element's or from a metal's Fermi level. Our marks are 25% with nine right signs in ten for each of the first two groups, and 0.5 eV for the third. By those, the first misses. Without GeO₂'s values, whose miss led us to change Ge's PAW file, the first group was 0.29 eV (26.6%) off, and the first misses. 49 more measured values have no calculated one. A measured peak's assignment to a bonding is itself often inferred, and some were measured on another shell, as Ga's and Ge's 3d. As a test of the frozen core, HSE06's shifts between gas molecules were set against all-electron ΔSCF in PySCF: Al 2p was, on average over 2 shifts, 0.15 eV (12%) off. Each value is one atom's, in one small model, and atoms of one bonding differ by a few tenths of an eV in a glass. The core is frozen but for the hole."], "members": [{"member": "a vacancy of O (built at O157), 0.8 Å into the amorphous Al₂O₃ from interface 1: Al200, 2.1 Å from the defect's centre, with bonds to five O", "HSE06": 0.11, "r²SCAN": 0.07, "PBEsol": 0.09}, {"member": "a vacancy of O (built at O154), 1.1 Å into the amorphous Al₂O₃ from interface 1: Al275, 2.2 Å from the defect's centre, with bonds to five O", "HSE06": -0.05, "r²SCAN": -0.08, "PBEsol": -0.06}, {"member": "a vacancy of O (built at O206), 2.7 Å into the amorphous Al₂O₃ from interface 1: Al214, 1.8 Å from the defect's centre, with bonds to three O and one Al", "PBEsol": -1.03}, {"member": "a vacancy of O (built at O246), 3.6 Å into the amorphous Al₂O₃ from interface 1: Al255, 1.7 Å from the defect's centre, with bonds to four O", "HSE06": -0.97, "r²SCAN": -1.01, "PBEsol": -0.82}, {"member": "a vacancy of O (built at O207), 4.8 Å into the amorphous Al₂O₃ from interface 1: Al218, 1.6 Å from the defect's centre, with bonds to three O and one Al", "HSE06": -0.73, "r²SCAN": -0.78, "PBEsol": -0.66}]}, {"quantity": "the change that the defect makes in an atom's Al 2p binding energy, in eV, with the defect in charge +2", "methods_and_checks": ["XPS binding energies by ΔSCF in VASP 6.6.1, with plane waves to 420 eV and PAW potentials, in the screened hybrid HSE06, the meta-GGA r²SCAN and the GGA PBEsol, each self-consistent. A binding energy is the total energy with one core electron taken from one atom, less the ground state's, with the atoms held. The valence electrons relax about the hole. The hole is spherical and has no spin, and the other core electrons are frozen, so there are no multiplets, spin–orbit splittings, satellites or widths. The structures were relaxed beforehand in our DFT code's HSE06. The runs have the one k-point (¼, ¼, ¼). The electron leaves the cell, and the hole's periodic images are removed by this study's own solution of Komsa and Pasquarello's model, with the layers' calculated optical permittivities. That leaves a lone hole at its nearest interface, with the thick layer on each side going on for ever, and with any layer of under 8.5 Å between them as it is. No layer has free carriers. The defect has the lowest form that a search found near its site, from starts that were built by rule or proposed by learned potentials. It's named as it was built, and its bonds show what it became. Only a few of the added and near atoms have a hole. Most near ones were picked for a bond to an added atom or for the largest change of their potential in our DFT code, so they aren't typical. Each charge has the spin that a search for lower electronic states found in our DFT code, and keeps it with the hole. Of the charges that stayed at the defect, those given are up to three that HSE06 has lowest as the Fermi level crosses the gap of GaN, with the one at its top, and the neutral one of a bare O vacancy. None under −4 was tried, and those over +4 only for some impurities and added protons. The defect's own images are removed by that model too, with static permittivities, and its cell is lined up with the clean stack at the far atoms. Each binding energy is calculated as a difference from the same line in a gas, and put on an absolute scale by the measured Al 2p at 79.33 eV in Al(C₅H₇O₂)₃ (as given in Schaaf, Lawrence Berkeley Laboratory preprint LBL-4176, 1975, on an old scale that is probably about 0.2 eV low). A shift uses no measured value. The valence edge of GaN is its bulk's, at the layer's middle in the clean stack, in each functional's own bands, and a crystal's includes spin–orbit coupling. Its distance from this cell's last filled level is our DFT code's, with r²SCAN's for PBEsol. A measurement from the Fermi level is higher by that level's height over the edge. Against measurements, this study's HSE06 values (r²SCAN's at metals) were off on average by 0.32 eV (28.4%) in 55 shifts of atoms at interfaces or defects (with the right sign in 50 of the 51 of 0.3 eV or more), 0.33 eV (12.1%) in 16 shifts between layers (with the right sign in 16 of the 16 of 0.3 eV or more) and 0.42 eV (42% of a typical shift of 1 eV) in 38 lines counted from another element's or from a metal's Fermi level. Our marks are 25% with nine right signs in ten for each of the first two groups, and 0.5 eV for the third. By those, the first misses. Without GeO₂'s values, whose miss led us to change Ge's PAW file, the first group was 0.29 eV (26.6%) off, and the first misses. 49 more measured values have no calculated one. A measured peak's assignment to a bonding is itself often inferred, and some were measured on another shell, as Ga's and Ge's 3d. As a test of the frozen core, HSE06's shifts between gas molecules were set against all-electron ΔSCF in PySCF: Al 2p was, on average over 2 shifts, 0.15 eV (12%) off. Each value is one atom's, in one small model, and atoms of one bonding differ by a few tenths of an eV in a glass. The core is frozen but for the hole."], "members": [{"member": "a vacancy of O (built at O157), 0.8 Å into the amorphous Al₂O₃ from interface 1: Al200, 2.3 Å from the defect's centre, with bonds to four O", "note": "With the defect in charge +2, 7 bonds beyond the defect's own atoms have formed or broken, so the changes include a rearrangement of the stack.", "HSE06": 0.88, "r²SCAN": 0.81, "PBEsol": 0.82}, {"member": "a vacancy of O (built at O154), 1.1 Å into the amorphous Al₂O₃ from interface 1: Al275, 2.3 Å from the defect's centre, with bonds to five O", "note": "With the defect in charge +2, 8 bonds beyond the defect's own atoms have formed or broken, so the changes include a rearrangement of the stack.", "HSE06": 0.56, "r²SCAN": 0.53, "PBEsol": 0.53}, {"member": "a vacancy of O (built at O206), 2.7 Å into the amorphous Al₂O₃ from interface 1: Al214, 1.8 Å from the defect's centre, with bonds to four O", "note": "With the defect in charge +2, O217 lies 1.4 Å from its own site in the clean stack; 13 bonds beyond the defect's own atoms have formed or broken, so the changes include a rearrangement of the stack."}, {"member": "a vacancy of O (built at O246), 3.6 Å into the amorphous Al₂O₃ from interface 1: Al255, 2.1 Å from the defect's centre, with bonds to four O", "note": "With the defect in charge +2, 5 bonds beyond the defect's own atoms have formed or broken, so the changes include a rearrangement of the stack."}, {"member": "a vacancy of O (built at O207), 4.8 Å into the amorphous Al₂O₃ from interface 1: Al218, 2.0 Å from the defect's centre, with bonds to three O", "note": "With the defect in charge +2, 5 bonds beyond the defect's own atoms have formed or broken, so the changes include a rearrangement of the stack. Going by the potential at this atom in our DFT code's HSE06, a cell of twice the area would add -0.17 eV to its line."}]}, {"quantity": "the change that the defect makes in an atom's Ga 2p binding energy, in eV, with the defect in charge 0", "methods_and_checks": ["XPS binding energies by ΔSCF in VASP 6.6.1, with plane waves to 420 eV and PAW potentials, in the screened hybrid HSE06, the meta-GGA r²SCAN and the GGA PBEsol, each self-consistent. A binding energy is the total energy with one core electron taken from one atom, less the ground state's, with the atoms held. The valence electrons relax about the hole. The hole is spherical and has no spin, and the other core electrons are frozen, so there are no multiplets, spin–orbit splittings, satellites or widths. The structures were relaxed beforehand in our DFT code's HSE06. The runs have the one k-point (¼, ¼, ¼). The electron leaves the cell, and the hole's periodic images are removed by this study's own solution of Komsa and Pasquarello's model, with the layers' calculated optical permittivities. That leaves a lone hole at its nearest interface, with the thick layer on each side going on for ever, and with any layer of under 8.5 Å between them as it is. No layer has free carriers. The defect has the lowest form that a search found near its site, from starts that were built by rule or proposed by learned potentials. It's named as it was built, and its bonds show what it became. Only a few of the added and near atoms have a hole. Most near ones were picked for a bond to an added atom or for the largest change of their potential in our DFT code, so they aren't typical. Each charge has the spin that a search for lower electronic states found in our DFT code, and keeps it with the hole. Of the charges that stayed at the defect, those given are up to three that HSE06 has lowest as the Fermi level crosses the gap of GaN, with the one at its top, and the neutral one of a bare O vacancy. None under −4 was tried, and those over +4 only for some impurities and added protons. The defect's own images are removed by that model too, with static permittivities, and its cell is lined up with the clean stack at the far atoms. Each binding energy is calculated as a difference from the same line in a gas. A shift uses no measured value. The valence edge of GaN is its bulk's, at the layer's middle in the clean stack, in each functional's own bands, and a crystal's includes spin–orbit coupling. Its distance from this cell's last filled level is our DFT code's, with r²SCAN's for PBEsol. A measurement from the Fermi level is higher by that level's height over the edge. Against measurements, this study's HSE06 values (r²SCAN's at metals) were off on average by 0.32 eV (28.4%) in 55 shifts of atoms at interfaces or defects (with the right sign in 50 of the 51 of 0.3 eV or more), 0.33 eV (12.1%) in 16 shifts between layers (with the right sign in 16 of the 16 of 0.3 eV or more) and 0.42 eV (42% of a typical shift of 1 eV) in 38 lines counted from another element's or from a metal's Fermi level. Our marks are 25% with nine right signs in ten for each of the first two groups, and 0.5 eV for the third. By those, the first misses. Without GeO₂'s values, whose miss led us to change Ge's PAW file, the first group was 0.29 eV (26.6%) off, and the first misses. 49 more measured values have no calculated one. A measured peak's assignment to a bonding is itself often inferred, and some were measured on another shell, as Ga's and Ge's 3d. Of the shifts in the first two groups, Ga's 6 were 0.39 eV (55%) off, too small. As a test of the frozen core, HSE06's shifts between gas molecules were set against all-electron ΔSCF in PySCF: Ga 2p was, on average over 2 shifts, 0.08 eV (5%) too large. Each value is one atom's, in one small model, and atoms of one bonding differ by a few tenths of an eV in a glass. The core is frozen but for the hole."], "members": [{"member": "a vacancy of O (built at O157), 0.8 Å into the amorphous Al₂O₃ from interface 1: Ga142, 1.6 Å from the defect's centre, with bonds to three N and one Al", "HSE06": -0.49, "r²SCAN": -0.49, "PBEsol": -0.44}, {"member": "a vacancy of O (built at O154), 1.1 Å into the amorphous Al₂O₃ from interface 1: Ga139, 1.8 Å from the defect's centre, with bonds to three N", "HSE06": -0.59, "r²SCAN": -0.61, "PBEsol": -0.55}], "agreement": {"margin": 0.1, "all methods": {"on_each_member's_sign": {"agree": 2, "disagree": 0}, "on_each_pair's_order": {"agree": 0, "disagree": 0, "too_close_to_tell": 1}}, "r²SCAN against HSE06": {"on_each_member's_sign": {"agree": 2, "disagree": 0}, "on_each_pair's_order": {"agree": 0, "disagree": 0, "too_close_to_tell": 1}, "mean_difference": -0.01, "mean_absolute_difference_as_percent_of_the_mean_size": 1.9, "mean_absolute_difference_in_changes_between_members_as_percent_of_their_mean_size": null}, "PBEsol against HSE06": {"on_each_member's_sign": {"agree": 2, "disagree": 0}, "on_each_pair's_order": {"agree": 0, "disagree": 0, "too_close_to_tell": 1}, "mean_difference": 0.045, "mean_absolute_difference_as_percent_of_the_mean_size": 8.3, "mean_absolute_difference_in_changes_between_members_as_percent_of_their_mean_size": null}}}, {"quantity": "the change that the defect makes in an atom's Ga 2p binding energy, in eV, with the defect in charge +2", "methods_and_checks": ["XPS binding energies by ΔSCF in VASP 6.6.1, with plane waves to 420 eV and PAW potentials, in the screened hybrid HSE06, the meta-GGA r²SCAN and the GGA PBEsol, each self-consistent. A binding energy is the total energy with one core electron taken from one atom, less the ground state's, with the atoms held. The valence electrons relax about the hole. The hole is spherical and has no spin, and the other core electrons are frozen, so there are no multiplets, spin–orbit splittings, satellites or widths. The structures were relaxed beforehand in our DFT code's HSE06. The runs have the one k-point (¼, ¼, ¼). The electron leaves the cell, and the hole's periodic images are removed by this study's own solution of Komsa and Pasquarello's model, with the layers' calculated optical permittivities. That leaves a lone hole at its nearest interface, with the thick layer on each side going on for ever, and with any layer of under 8.5 Å between them as it is. No layer has free carriers. The defect has the lowest form that a search found near its site, from starts that were built by rule or proposed by learned potentials. It's named as it was built, and its bonds show what it became. Only a few of the added and near atoms have a hole. Most near ones were picked for a bond to an added atom or for the largest change of their potential in our DFT code, so they aren't typical. Each charge has the spin that a search for lower electronic states found in our DFT code, and keeps it with the hole. Of the charges that stayed at the defect, those given are up to three that HSE06 has lowest as the Fermi level crosses the gap of GaN, with the one at its top, and the neutral one of a bare O vacancy. None under −4 was tried, and those over +4 only for some impurities and added protons. The defect's own images are removed by that model too, with static permittivities, and its cell is lined up with the clean stack at the far atoms. Each binding energy is calculated as a difference from the same line in a gas. A shift uses no measured value. The valence edge of GaN is its bulk's, at the layer's middle in the clean stack, in each functional's own bands, and a crystal's includes spin–orbit coupling. Its distance from this cell's last filled level is our DFT code's, with r²SCAN's for PBEsol. A measurement from the Fermi level is higher by that level's height over the edge. Against measurements, this study's HSE06 values (r²SCAN's at metals) were off on average by 0.32 eV (28.4%) in 55 shifts of atoms at interfaces or defects (with the right sign in 50 of the 51 of 0.3 eV or more), 0.33 eV (12.1%) in 16 shifts between layers (with the right sign in 16 of the 16 of 0.3 eV or more) and 0.42 eV (42% of a typical shift of 1 eV) in 38 lines counted from another element's or from a metal's Fermi level. Our marks are 25% with nine right signs in ten for each of the first two groups, and 0.5 eV for the third. By those, the first misses. Without GeO₂'s values, whose miss led us to change Ge's PAW file, the first group was 0.29 eV (26.6%) off, and the first misses. 49 more measured values have no calculated one. A measured peak's assignment to a bonding is itself often inferred, and some were measured on another shell, as Ga's and Ge's 3d. Of the shifts in the first two groups, Ga's 6 were 0.39 eV (55%) off, too small. As a test of the frozen core, HSE06's shifts between gas molecules were set against all-electron ΔSCF in PySCF: Ga 2p was, on average over 2 shifts, 0.08 eV (5%) too large. Each value is one atom's, in one small model, and atoms of one bonding differ by a few tenths of an eV in a glass. The core is frozen but for the hole."], "members": [{"member": "a vacancy of O (built at O157), 0.8 Å into the amorphous Al₂O₃ from interface 1: Ga142, 2.2 Å from the defect's centre, with bonds to three N", "note": "With the defect in charge +2, 7 bonds beyond the defect's own atoms have formed or broken, so the changes include a rearrangement of the stack.", "HSE06": 1.59, "r²SCAN": 1.51}, {"member": "a vacancy of O (built at O154), 1.1 Å into the amorphous Al₂O₃ from interface 1: Ga139, 2.4 Å from the defect's centre, with bonds to three N", "note": "With the defect in charge +2, 8 bonds beyond the defect's own atoms have formed or broken, so the changes include a rearrangement of the stack.", "r²SCAN": 1.05, "PBEsol": 1.0}]}, {"quantity": "the change that the defect makes in an atom's O 1s binding energy, in eV, with the defect in charge +2", "methods_and_checks": ["XPS binding energies by ΔSCF in VASP 6.6.1, with plane waves to 420 eV and PAW potentials, in the screened hybrid HSE06, the meta-GGA r²SCAN and the GGA PBEsol, each self-consistent. A binding energy is the total energy with one core electron taken from one atom, less the ground state's, with the atoms held. The valence electrons relax about the hole. The hole is spherical and has no spin, and the other core electrons are frozen, so there are no multiplets, spin–orbit splittings, satellites or widths. The structures were relaxed beforehand in our DFT code's HSE06. The runs have the one k-point (¼, ¼, ¼). The electron leaves the cell, and the hole's periodic images are removed by this study's own solution of Komsa and Pasquarello's model, with the layers' calculated optical permittivities. That leaves a lone hole at its nearest interface, with the thick layer on each side going on for ever, and with any layer of under 8.5 Å between them as it is. No layer has free carriers. The defect has the lowest form that a search found near its site, from starts that were built by rule or proposed by learned potentials. It's named as it was built, and its bonds show what it became. Only a few of the added and near atoms have a hole. Most near ones were picked for a bond to an added atom or for the largest change of their potential in our DFT code, so they aren't typical. Each charge has the spin that a search for lower electronic states found in our DFT code, and keeps it with the hole. Of the charges that stayed at the defect, those given are up to three that HSE06 has lowest as the Fermi level crosses the gap of GaN, with the one at its top, and the neutral one of a bare O vacancy. None under −4 was tried, and those over +4 only for some impurities and added protons. The defect's own images are removed by that model too, with static permittivities, and its cell is lined up with the clean stack at the far atoms. Each binding energy is calculated as a difference from the same line in a gas, and put on an absolute scale by the measured O 1s at 539.9 eV in H₂O (as given in Huang, J. Chem. Theory Comput., 20, 7990, 2024). A shift uses no measured value. The valence edge of GaN is its bulk's, at the layer's middle in the clean stack, in each functional's own bands, and a crystal's includes spin–orbit coupling. Its distance from this cell's last filled level is our DFT code's, with r²SCAN's for PBEsol. A measurement from the Fermi level is higher by that level's height over the edge. Against measurements, this study's HSE06 values (r²SCAN's at metals) were off on average by 0.32 eV (28.4%) in 55 shifts of atoms at interfaces or defects (with the right sign in 50 of the 51 of 0.3 eV or more), 0.33 eV (12.1%) in 16 shifts between layers (with the right sign in 16 of the 16 of 0.3 eV or more) and 0.42 eV (42% of a typical shift of 1 eV) in 38 lines counted from another element's or from a metal's Fermi level. Our marks are 25% with nine right signs in ten for each of the first two groups, and 0.5 eV for the third. By those, the first misses. Without GeO₂'s values, whose miss led us to change Ge's PAW file, the first group was 0.29 eV (26.6%) off, and the first misses. 49 more measured values have no calculated one. A measured peak's assignment to a bonding is itself often inferred, and some were measured on another shell, as Ga's and Ge's 3d. Of the shifts in the first two groups, O's 12 were 0.50 eV (32.1%) off. As a test of the frozen core, HSE06's shifts between gas molecules were set against all-electron ΔSCF in PySCF: O 1s was, on average over 15 shifts, 0.02 eV (1%) off. Each value is one atom's, in one small model, and atoms of one bonding differ by a few tenths of an eV in a glass. The core is frozen but for the hole."], "members": [{"member": "a vacancy of O (built at O157), 0.8 Å into the amorphous Al₂O₃ from interface 1: O161, 1.5 Å from the defect's centre, with bonds to two Al and one Ga", "note": "With the defect in charge +2, 7 bonds beyond the defect's own atoms have formed or broken, so the changes include a rearrangement of the stack.", "HSE06": 1.77, "r²SCAN": 1.71, "PBEsol": 1.59}, {"member": "a vacancy of O (built at O157), 0.8 Å into the amorphous Al₂O₃ from interface 1: O177, 3.0 Å from the defect's centre, with bonds to three Al", "note": "With the defect in charge +2, 7 bonds beyond the defect's own atoms have formed or broken, so the changes include a rearrangement of the stack.", "HSE06": 0.98, "r²SCAN": 0.95, "PBEsol": 0.89}, {"member": "a vacancy of O (built at O154), 1.1 Å into the amorphous Al₂O₃ from interface 1: O181, 5.2 Å from the defect's centre, with bonds to three Al", "note": "With the defect in charge +2, 8 bonds beyond the defect's own atoms have formed or broken, so the changes include a rearrangement of the stack.", "HSE06": 0.96, "PBEsol": 0.87}, {"member": "a vacancy of O (built at O154), 1.1 Å into the amorphous Al₂O₃ from interface 1: O197, 2.7 Å from the defect's centre, with bonds to three Al", "note": "With the defect in charge +2, 8 bonds beyond the defect's own atoms have formed or broken, so the changes include a rearrangement of the stack.", "HSE06": 0.74, "r²SCAN": 0.71, "PBEsol": 0.68}, {"member": "a vacancy of O (built at O206), 2.7 Å into the amorphous Al₂O₃ from interface 1: O217, 1.4 Å from the defect's centre, with bonds to three Al", "note": "With the defect in charge +2, O217 lies 1.4 Å from its own site in the clean stack; 13 bonds beyond the defect's own atoms have formed or broken, so the changes include a rearrangement of the stack."}, {"member": "a vacancy of O (built at O206), 2.7 Å into the amorphous Al₂O₃ from interface 1: O278, 3.6 Å from the defect's centre, with bonds to three Al", "note": "With the defect in charge +2, O217 lies 1.4 Å from its own site in the clean stack; 13 bonds beyond the defect's own atoms have formed or broken, so the changes include a rearrangement of the stack."}, {"member": "a vacancy of O (built at O246), 3.6 Å into the amorphous Al₂O₃ from interface 1: O185, 2.6 Å from the defect's centre, with bonds to three Al", "note": "With the defect in charge +2, 5 bonds beyond the defect's own atoms have formed or broken, so the changes include a rearrangement of the stack."}, {"member": "a vacancy of O (built at O246), 3.6 Å into the amorphous Al₂O₃ from interface 1: O261, 2.1 Å from the defect's centre, with bonds to three Al", "note": "With the defect in charge +2, 5 bonds beyond the defect's own atoms have formed or broken, so the changes include a rearrangement of the stack."}, {"member": "a vacancy of O (built at O246), 3.6 Å into the amorphous Al₂O₃ from interface 1: O284, 4.4 Å from the defect's centre, with bonds to three Al", "note": "With the defect in charge +2, 5 bonds beyond the defect's own atoms have formed or broken, so the changes include a rearrangement of the stack."}, {"member": "a vacancy of O (built at O207), 4.8 Å into the amorphous Al₂O₃ from interface 1: O217, 2.9 Å from the defect's centre, with bonds to two Al", "note": "With the defect in charge +2, 5 bonds beyond the defect's own atoms have formed or broken, so the changes include a rearrangement of the stack. "}, {"member": "a vacancy of O (built at O207), 4.8 Å into the amorphous Al₂O₃ from interface 1: O263, 4.2 Å from the defect's centre, with bonds to three Al", "note": "With the defect in charge +2, 5 bonds beyond the defect's own atoms have formed or broken, so the changes include a rearrangement of the stack. ", "PBEsol": 1.0}, {"member": "a vacancy of O (built at O207), 4.8 Å into the amorphous Al₂O₃ from interface 1: O278, 2.6 Å from the defect's centre, with bonds to three Al", "note": "With the defect in charge +2, 5 bonds beyond the defect's own atoms have formed or broken, so the changes include a rearrangement of the stack. Going by the potential at this atom in our DFT code's HSE06, a cell of twice the area would add -0.29 eV to its line."}]}, {"quantity": "the change that the defect makes in an atom's O 1s binding energy, in eV, with the defect in charge 0", "methods_and_checks": ["XPS binding energies by ΔSCF in VASP 6.6.1, with plane waves to 420 eV and PAW potentials, in the screened hybrid HSE06, the meta-GGA r²SCAN and the GGA PBEsol, each self-consistent. A binding energy is the total energy with one core electron taken from one atom, less the ground state's, with the atoms held. The valence electrons relax about the hole. The hole is spherical and has no spin, and the other core electrons are frozen, so there are no multiplets, spin–orbit splittings, satellites or widths. The structures were relaxed beforehand in our DFT code's HSE06. The runs have the one k-point (¼, ¼, ¼). The electron leaves the cell, and the hole's periodic images are removed by this study's own solution of Komsa and Pasquarello's model, with the layers' calculated optical permittivities. That leaves a lone hole at its nearest interface, with the thick layer on each side going on for ever, and with any layer of under 8.5 Å between them as it is. No layer has free carriers. The defect has the lowest form that a search found near its site, from starts that were built by rule or proposed by learned potentials. It's named as it was built, and its bonds show what it became. Only a few of the added and near atoms have a hole. Most near ones were picked for a bond to an added atom or for the largest change of their potential in our DFT code, so they aren't typical. Each charge has the spin that a search for lower electronic states found in our DFT code, and keeps it with the hole. Of the charges that stayed at the defect, those given are up to three that HSE06 has lowest as the Fermi level crosses the gap of GaN, with the one at its top, and the neutral one of a bare O vacancy. None under −4 was tried, and those over +4 only for some impurities and added protons. The defect's own images are removed by that model too, with static permittivities, and its cell is lined up with the clean stack at the far atoms. Each binding energy is calculated as a difference from the same line in a gas, and put on an absolute scale by the measured O 1s at 539.9 eV in H₂O (as given in Huang, J. Chem. Theory Comput., 20, 7990, 2024). A shift uses no measured value. The valence edge of GaN is its bulk's, at the layer's middle in the clean stack, in each functional's own bands, and a crystal's includes spin–orbit coupling. Its distance from this cell's last filled level is our DFT code's, with r²SCAN's for PBEsol. A measurement from the Fermi level is higher by that level's height over the edge. Against measurements, this study's HSE06 values (r²SCAN's at metals) were off on average by 0.32 eV (28.4%) in 55 shifts of atoms at interfaces or defects (with the right sign in 50 of the 51 of 0.3 eV or more), 0.33 eV (12.1%) in 16 shifts between layers (with the right sign in 16 of the 16 of 0.3 eV or more) and 0.42 eV (42% of a typical shift of 1 eV) in 38 lines counted from another element's or from a metal's Fermi level. Our marks are 25% with nine right signs in ten for each of the first two groups, and 0.5 eV for the third. By those, the first misses. Without GeO₂'s values, whose miss led us to change Ge's PAW file, the first group was 0.29 eV (26.6%) off, and the first misses. 49 more measured values have no calculated one. A measured peak's assignment to a bonding is itself often inferred, and some were measured on another shell, as Ga's and Ge's 3d. Of the shifts in the first two groups, O's 12 were 0.50 eV (32.1%) off. As a test of the frozen core, HSE06's shifts between gas molecules were set against all-electron ΔSCF in PySCF: O 1s was, on average over 15 shifts, 0.02 eV (1%) off. Each value is one atom's, in one small model, and atoms of one bonding differ by a few tenths of an eV in a glass. The core is frozen but for the hole."], "members": [{"member": "a vacancy of O (built at O157), 0.8 Å into the amorphous Al₂O₃ from interface 1: O161, 2.7 Å from the defect's centre, with bonds to two Al and one Ga", "HSE06": 0.12, "r²SCAN": 0.11, "PBEsol": 0.11}, {"member": "a vacancy of O (built at O157), 0.8 Å into the amorphous Al₂O₃ from interface 1: O177, 2.4 Å from the defect's centre, with bonds to three Al", "HSE06": 0.11, "r²SCAN": 0.11, "PBEsol": 0.1}, {"member": "a vacancy of O (built at O154), 1.1 Å into the amorphous Al₂O₃ from interface 1: O181, 5.4 Å from the defect's centre, with bonds to three Al", "note": "Going by the potential at this atom in our DFT code's HSE06, a cell of twice the area would add -0.15 eV to its line.", "HSE06": -0.14, "r²SCAN": -0.13, "PBEsol": -0.13}, {"member": "a vacancy of O (built at O154), 1.1 Å into the amorphous Al₂O₃ from interface 1: O197, 2.6 Å from the defect's centre, with bonds to three Al", "HSE06": 0.1, "r²SCAN": 0.09, "PBEsol": 0.09}, {"member": "a vacancy of O (built at O206), 2.7 Å into the amorphous Al₂O₃ from interface 1: O217, 1.9 Å from the defect's centre, with bonds to three Al", "HSE06": 0.94, "PBEsol": 0.88}, {"member": "a vacancy of O (built at O206), 2.7 Å into the amorphous Al₂O₃ from interface 1: O278, 3.7 Å from the defect's centre, with bonds to three Al", "HSE06": -0.05, "r²SCAN": -0.04, "PBEsol": -0.03}, {"member": "a vacancy of O (built at O246), 3.6 Å into the amorphous Al₂O₃ from interface 1: O185, 2.9 Å from the defect's centre, with bonds to three Al", "HSE06": -0.37, "r²SCAN": -0.37, "PBEsol": -0.33}, {"member": "a vacancy of O (built at O246), 3.6 Å into the amorphous Al₂O₃ from interface 1: O261, 2.2 Å from the defect's centre, with bonds to three Al", "HSE06": 0.14, "r²SCAN": 0.14, "PBEsol": 0.14}, {"member": "a vacancy of O (built at O246), 3.6 Å into the amorphous Al₂O₃ from interface 1: O284, 5.0 Å from the defect's centre, with bonds to three Al", "HSE06": 0.01, "r²SCAN": 0.01, "PBEsol": 0.01}, {"member": "a vacancy of O (built at O207), 4.8 Å into the amorphous Al₂O₃ from interface 1: O217, 2.1 Å from the defect's centre, with bonds to three Al", "HSE06": 0.9, "r²SCAN": 0.89, "PBEsol": 0.85}, {"member": "a vacancy of O (built at O207), 4.8 Å into the amorphous Al₂O₃ from interface 1: O263, 5.1 Å from the defect's centre, with bonds to three Al", "HSE06": -0.03, "r²SCAN": -0.03, "PBEsol": -0.03}, {"member": "a vacancy of O (built at O207), 4.8 Å into the amorphous Al₂O₃ from interface 1: O278, 2.7 Å from the defect's centre, with bonds to three Al", "HSE06": -0.28, "r²SCAN": -0.28}]}]}